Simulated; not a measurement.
{"formula": "Sr4Nb2O9", "space_group": "P6_3/m", "property": "point defect", "of": {"defect": "F on O's site", "site": ["O", "6h", 0.448, 0.0374, 0.25]}, "method": {"name": "HSE06 supercell at one k-point, with the atoms held where r²SCAN left them after a search in PBEsol, and corrected for its size", "program": "VASP 6.6.1, with our DFT code for the band gap and the permittivities, and pydefect 0.10.1 for the correction", "known_error": "Twenty donors' levels were 0.13 eV from measured ones on average, but the eight deeper than 0.1 eV were 0.3 off and the worst 1.2."}, "notes": ["Only the nearest neighbours are listed, so longer bonds may be left out.", "The remaining notes are on the crystal's structure and ground state.", "In a wide-gap oxide of Ti, V, Nb, Ta, Mo or W, the gap in r²SCAN is typically 0 to 15% below the measured edge of absorption, by our tests."], "caution": "Some of these results are doubtful; see the notes after them.", "structure": {"cell": {"a": 5.883, "c": 15.692}, "sites": [["Sr", "2a", 0, 0, 0.25], ["Sr", "2b", 0, 0, 0], ["Sr", "4f", "1/3", "2/3", 0.1389], ["Nb", "4f", "1/3", "2/3", 0.6542], ["O", "6h", 0.448, 0.0374, 0.25], ["O", "12i", 0.0826, 0.3501, 0.6032]], "relaxed_in": "r²SCAN", "starting_structure": "a calculated one from the Materials Project"}, "values": {"host_band_gap_eV": 5.42, "stable_charges": [1, 0, -1], "transition_levels": [{"charges": "+1/0", "above_valence_band_eV": 4.3, "below_conduction_band_eV": 1.12}, {"charges": "0/-1", "above_valence_band_eV": 4.62, "below_conduction_band_eV": 0.79}]}, "ground_state": {"method": "r²SCAN", "program": "our DFT code", "energy_above_hull_meV_per_atom": 0, "magnetic_order": "none"}, "notes_on_the_results": {"notes": ["Charges from +1 to −1 were calculated, in a supercell of 90 atoms whose images lie 10.2 Å apart. There, at one mean-value k-point, away from Γ, VASP relaxed eleven defect structures with PBEsol, and then, with r²SCAN, the best at each charge that the defect held. A relaxation stops, often at its first step in the second functional, once it is predicted to gain under 4 meV more in the first or 8 meV in the second, and that gain is counted. One that runs out of steps may have up to 50 meV left. The size correction (after Kumagai and Oba) uses a static permittivity of 16.5 to 19.6 by axis. Of three sites it is on the one that is lowest at a charge of +1, by 0.05 and 0.06 eV in PBEsol. Its other charges were started only there, and on another site its levels may differ. Of the nine sites that O has, only three were calculated.", "VASP then ran HSE06 on three of the defect's structures and on the perfect cell, with the atoms held. Those are the states that were stable in r²SCAN or might become so, and the hybrid hasn't tested any other charge. The valence-band top is the perfect cell's highest level, moved by r²SCAN's step from its k-point to the true top, and the gap of 5.4 eV is HSE06's by our DFT code.", "As the Fermi level rises through the gap, the defect's charge goes from +1 to 0, then −1. (+1/0) lies 4.30 eV above the valence-band top and 1.12 eV below the conduction-band bottom. (0/−1) lies 4.62 eV above the valence-band top and 0.79 eV below the conduction-band bottom.", "Counting from the valence-band top, the study from r²SCAN's energies, in the same gap, has (+1/0) at 4.20 eV; (0/−1) at 4.61 eV.", "At a charge of +1, it has 2 Nb at 2.46 Å, 3 Sr at 2.52 to 2.58 Å and 6 O at 2.77 to 2.88 Å, where O had 2 Nb at 2.17 Å, 3 Sr at 2.53 to 2.60 Å and 6 O at 2.71 to 2.87 Å. At a charge of 0, with one unpaired electron and 78% of the atoms' spin on two Nb, it has 3 Sr at 2.45 to 2.49 Å, 2 Nb at 2.49 Å and 5 O at 2.81 to 2.97 Å, where O had 2 Nb at 2.17 Å, 3 Sr at 2.53 to 2.60 Å and 4 O at 2.78 to 2.87 Å, and lies 0.4 Å off the site. At a charge of −1, it has 3 Sr at 2.41 Å, 2 Nb at 2.55 Å and 5 O at 2.86 Å, where O had 2 Nb at 2.17 Å, 3 Sr at 2.53 to 2.60 Å and 4 O at 2.78 to 2.87 Å, and lies 0.6 Å off the site.", "In the study in r²SCAN, the last electron at a charge of −1 is bound hardly more deeply, if at all, than one that traps itself in the perfect crystal, which gains 0.85 eV with its self-interaction avoided. So it may belong or pass to the host, and that charge may not be stable. In such a compound of Nb, HSE06's gap may be too wide as well as too narrow, and the levels' depths err with it.", "The remaining notes are on the crystal's structure and ground state.", "The crystal's relaxation began in space group P-1 with 30 atoms in the primitive cell, and ended within 0.03 Å of the higher symmetry of space group P6_3/m."]}, "run_times": {"this_property": ["Our DFT code, r²SCAN single point, 2 runs (30 atoms): 16 s (24 k-points) and 48 s (112 k-points) on 16 vCPUs (Intel Xeon).", "Our DFT code, HSE06 single point with band energies (30 atoms, 16 k-points, bands at 1 k-point): 4.0 min on 16 vCPUs (Intel Xeon).", "Our DFT code, r²SCAN single point with band energies (30 atoms, 50 k-points, bands at 4 k-points): 13 s on 16 vCPUs (Intel Xeon).", "Our DFT code, r²SCAN DFPT Γ-point phonons, permittivity and Born charges with their ground state (30 atoms, 24 k-points, 32-point k-mesh for the field's response in a reduced basis): 37 min on 16 vCPUs (Intel Xeon).", "pydefect, finite-size charge corrections, 12 runs: 2 to 3 s each on 4 vCPUs (AMD EPYC), summing to 26 s.", "Its runs, timed or not, include those on the perfect crystal, and the semilocal search for the defect's structures."]}}